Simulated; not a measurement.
{"formula": "Ag3RhF7", "space_group": "Cm", "property": "orbital make-up of the electronic states", "method": {"name": "r²SCAN, with Löwdin's projections of the states", "program": "our DFT code", "known_error": "In our tests on 61 crystals, our DFT code and VASP agreed within 0.05 eV on a centre and 1 point on a share nine times in ten, but another choice of orbitals often changes a share by 10 to 60% of itself, and typically moves a centre by 0.1 eV, or by 0.3 for an early metal's d and 0.7 for a metal's p."}, "notes": ["Our DFT code projects the states on free atoms' orbitals, made orthogonal by Löwdin's method, and our own script averages over energy, so counts and shares are approximate.", "A shell's centre is the mean energy of the middle 80% of its filled states, over all its element's atoms, and its marks are the means around their 10% and 90% points. Its count includes its share of the bonds, so a formally empty shell has one too.", "What a shell has below the lowest energy that is counted, as in the 2s bands of N, O and F, is left out, so its count can be short.", "Energies are from the Fermi level, and states are counted down to −12 eV. A shell may have gaps between its marks, so its centre is a mean and needn't be a level. Weight in a distant band can pull a mark far out, and the centre too.", "Densities of states are of both spins, and are converged to about 5%, except beside narrow peaks and in dips. Those at the Fermi level are averaged over about 0.1 eV, so beside a steep edge they take in its tail.", "The rest of the states lies in shells that aren't named, such as most elements' outer s, or in no orbital, as between the atoms. Most metals' empty p shells aren't projected on, so their neighbours' counts and shares take in part of that weight.", "The remaining notes are on the crystal's structure and ground state.", "Without a U, r²SCAN can turn an insulating oxide or halide with moments into a metal.", "r²SCAN can give a metal moments that are too large, or that the real one lacks, and can choose the wrong order."], "structure": {"cell": {"a": 8.089, "b": 7.435, "c": 6.03, "beta": 122.2}, "sites": [["Ag", "2a", 0, 0, 0], ["Ag", "4b", 0.0023, 0.2464, 0.4358], ["Rh", "2a", 0.5024, 0, 0.9455], ["F", "2a", 0.0114, 0, 0.6286], ["F", "2a", 0.3769, 0, 0.15], ["F", "2a", 0.6449, 0, 0.7664], ["F", "4b", 0.1605, 0.3022, 0.1797], ["F", "4b", 0.3457, 0.1937, 0.711]], "relaxed_in": "r²SCAN", "starting_structure": "a calculated one from the Alexandria database"}, "values": {"filled_shells": {"Ag 4d": {"electrons_per_atom": 9.8, "centre_eV": -1.66, "lower_mark_eV": -3.7, "upper_mark_eV": -0.8}, "Rh 4d": {"electrons_per_atom": 6.9, "centre_eV": -2.53, "lower_mark_eV": -6.5, "upper_mark_eV": -0.3}, "F 2p": {"electrons_per_atom": 5.6, "centre_eV": -4.46, "lower_mark_eV": -6.2, "upper_mark_eV": -1.8}}, "states_at_the_fermi_level_per_eV_per_atom": 0.57, "mean_states_per_eV_per_atom_in_ranges_from_the_fermi_level": {"−1.5 to 0 eV": 1.26, "−0.3 to 0 eV": 0.68, "0 to 0.3 eV": 0.3, "0 to 1.5 eV": 0.06}, "shares_at_the_fermi_level_percent": {"Ag 4d": 41, "F 2p": 30, "Rh 4d": 26, "the rest": 2}, "states_at_the_fermi_level_per_eV_per_atom_of_its_element": {"Ag 4d": 0.86, "Rh 4d": 1.65, "F 2p": 0.27}}, "ground_state": {"method": "r²SCAN", "program": "our DFT code", "energy_above_hull_meV_per_atom": 21, "magnetic_order": "ferromagnetic"}, "notes_on_the_results": {"notes": ["Within 1.5 eV of the Fermi level the density of states, per eV and atom and averaged over about 0.1 eV, is highest (2.42) at −1.25 eV. It stays above half of that from −2.08 to −1.02 eV, which reaches beyond those 1.5 eV. Within 1.5 eV of the Fermi level it is lowest (0.000) at +1.05 eV.", "The remaining notes are on the crystal's structure and ground state.", "The ground state's Fermi level lies about 0.2 eV below a gap of about 1.6 eV, with 1 hole between them for every 11 atoms."]}, "run_times": {"this_property": ["Our DFT code, r²SCAN single point with density of states (11 atoms, 7×7×7 k-mesh, 13×13×13 k-mesh for the density of states, spin-polarised): 2.2 min on 16 vCPUs (AMD EPYC)."]}}